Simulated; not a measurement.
{"formula": "HgCdTe2", "space_group": "I-42d", "property": "Seebeck coefficient against doping and temperature", "of": {"carriers": "holes"}, "method": {"name": "Boltzmann equation at a constant relaxation time, on HSE06's bands with spin–orbit coupling, as our own script fitted them to its levels and r²SCAN's", "program": "The DFT code and BoltzTraP2 26.3.1", "known_error": "In our tests on five undoped semimetals at 300 K, it had the wrong sign in two, and missed the measured coefficients by 8 to 79 μV/K, while it gave another, Fe₂VAl, a false gap of about 1 eV. In later tests with the DFT code on ScAs and WSi₂, whose bands overlap by over 1 eV, it had the right signs, and missed their small coefficients by up to 7 μV/K. In our tests on 16 doped crystals with gaps under 1 eV in r²SCAN, it missed 66 measured coefficients by 20 μV/K in the median, and nine in ten by under 70."}, "notes": ["BoltzTraP2 interpolated the bands from 133 k-points that symmetry leaves distinct, and misses further points near the edges by about 1 meV.", "The undoped values hang on the gap, and the coefficient above all on the assumption that electrons and holes have the same relaxation time. At 300 and 600 K they hold only for a perfect crystal, since a real one's defects can outnumber so few carriers. At 300 K the coefficient can be tens of μV/K off, since the sums count no state over 18 kT from the Fermi level.", "Each mass is that of one parabolic band with as many holes and the same conductivity or Seebeck coefficient. Those are of the holes alone, and count the undoped crystal's own among them.", "The values without an axis are for grains of all orientations side by side.", "While one sign of carrier conducts, the coefficient depends on how the relaxation time changes with energy, and not on its length. The second set of values has scattering in proportion to the density of states, which in doped crystals missed measurements by more, nearly always falling short, and sometimes had the wrong sign.", "Doping only moves the Fermi level in the static crystal's bands, which is crude at 10²¹ per cm³. Phonon drag and polarons are left out, and whether the crystal can be so doped or so heated isn't calculated.", "The remaining notes are on the crystal's structure and ground state.", "The ground state's two gaps alone don't show whether spin–orbit coupling has inverted the bands.", "With spin–orbit coupling a gap in r²SCAN+rVV10 is usually too narrow, unless the bands are inverted, so it needn't be nearer the real one than the gap without."], "caution": "Some of these results are doubtful; see the notes after them.", "values": {"net_doping_per_cm3": [1e+18, 1e+19, 1e+20, 1e+21], "seebeck_coefficient_microvolt_per_K": {"300 K": [443, 250, 92, 27], "600 K": [507, 340, 160, 55], "900 K": [27, 378, 210, 81]}, "seebeck_coefficient_with_scattering_by_density_of_states_microvolt_per_K": {"300 K": [390, 201, 58, 7], "600 K": [-116, 273, 110, 17], "900 K": [-299, -57, 144, 30]}, "seebeck_coefficient_by_axis_microvolt_per_K": {"a": {"300 K": [444, 250, 92, 27], "600 K": [507, 340, 160, 55], "900 K": [26, 378, 210, 80]}, "c": {"300 K": [443, 250, 92, 26], "600 K": [506, 340, 160, 54], "900 K": [28, 378, 210, 83]}}, "conductivity_over_relaxation_time_1e18_per_ohm_m_s": {"300 K": [0.06, 0.6, 5.7, 43], "600 K": [0.059, 0.57, 5.5, 43], "900 K": [0.15, 0.55, 5.2, 42]}, "conductivity_over_relaxation_time_by_axis_1e18_per_ohm_m_s": {"a": {"300 K": [0.06, 0.6, 5.7, 43], "600 K": [0.059, 0.57, 5.5, 43], "900 K": [0.15, 0.55, 5.2, 42]}, "c": {"300 K": [0.061, 0.6, 5.7, 43], "600 K": [0.059, 0.57, 5.5, 43], "900 K": [0.15, 0.55, 5.2, 42]}}, "undoped_seebeck_coefficient_microvolt_per_K": {"300 K": -630, "600 K": -306, "900 K": -200}, "undoped_seebeck_coefficient_with_scattering_by_density_of_states_microvolt_per_K": {"300 K": -775, "600 K": -375, "900 K": -245}, "undoped_seebeck_coefficient_by_axis_microvolt_per_K": {"a": {"300 K": -630, "600 K": -306, "900 K": -200}, "c": {"300 K": -629, "600 K": -305, "900 K": -199}}, "undoped_conductivity_over_relaxation_time_1e18_per_ohm_m_s": {"300 K": 0.0001, "600 K": 0.028, "900 K": 0.22}, "undoped_conductivity_over_relaxation_time_by_axis_1e18_per_ohm_m_s": {"a": {"300 K": 0.0001, "600 K": 0.028, "900 K": 0.22}, "c": {"300 K": 0.0001, "600 K": 0.028, "900 K": 0.22}}, "undoped_carriers_of_each_sign_per_cm3": {"300 K": 170000000000000.0, "600 K": 5.7e+16, "900 K": 5.4e+17}, "fermi_level_below_the_valence_band_top_eV": {"300 K": [-0.07, 0.0, 0.11, 0.43], "600 K": [-0.19, -0.07, 0.08, 0.42], "900 K": [-0.32, -0.16, 0.04, 0.41]}, "conductivity_mass_in_electron_masses": {"300 K": [0.47, 0.47, 0.49, 0.65], "600 K": [0.49, 0.5, 0.52, 0.66], "900 K": [0.52, 0.53, 0.54, 0.67]}, "seebeck_mass_in_electron_masses": {"300 K": [0.68, 0.68, 0.7, 0.89], "600 K": [0.7, 0.7, 0.72, 0.92], "900 K": [0.73, 0.74, 0.75, 0.94]}, "highest_power_factor_over_relaxation_time_1e10_W_per_m_K2_s": {"300 K": 5.1, "600 K": 14, "900 K": 28}, "doping_at_that_power_factor_per_cm3": {"300 K": 5e+19, "600 K": 2e+20, "900 K": 1e+21}, "seebeck_coefficient_at_that_power_factor_microvolt_per_K": {"300 K": 129, "600 K": 132, "900 K": 81}, "with_a_coefficient_of_at_least_100_microvolt_per_K": {"highest_power_factor_over_relaxation_time_1e10_W_per_m_K2_s": {"900 K": 27}, "doping_at_that_power_factor_per_cm3": {"900 K": 6e+20}, "seebeck_coefficient_at_that_power_factor_microvolt_per_K": {"900 K": 101}}, "gap_of_these_bands_eV": 0.48}, "structure": {"cell": {"a": 6.517, "c": 13.057}, "sites": [["Hg", "4a", 0, 0, 0], ["Cd", "4b", 0, 0, 0.5], ["Te", "8d", 0.251, 0.25, 0.125]], "relaxed_in": "r²SCAN+rVV10", "starting_structure": "a calculated one from the Open Quantum Materials Database"}, "ground_state": {"method": "r²SCAN+rVV10", "program": "dft", "energy_above_hull_meV_per_atom": 5, "magnetic_order": "none"}, "notes_on_the_results": {"notes": ["The bands are r²SCAN's, corrected by a fit to HSE06's own levels at 47 k-points. Near the edges the fit misses a point that is left out of it by about 10 meV, on average.", "The bands have a gap of 0.48 eV, against a gap of 0.12 eV in r²SCAN with spin–orbit coupling.", "Within 0.3 eV of their top, the valence bands have maxima at Γ (one valley, shared by 2 bands).", "The undoped crystal's own electrons and holes change the coefficient by 10 μV/K or more up to 10¹⁸ per cm³ at 600 K and up to 10¹⁹ at 900 K, and the second set's often at heavier doping and lower temperature too. Those values hang on the gap, and on giving electrons and holes the same relaxation time.", "The highest power factor is sought among the dopings of 10¹⁷ to 10²¹ per cm³ that give the coefficient the carriers' own sign, and leave the Fermi level within 0.5 eV of the gap. At 900 K it is still rising at one of those limits. At 900 K its coefficient is under 100 μV/K in size, so the carriers' own conduction of heat would leave a poor thermoelectric.", "The remaining notes are on the crystal's structure and ground state.", "In r²SCAN+rVV10, a gap as narrow as this crystal's is often half the real one, or less."]}, "run_times": {"this_property": ["r²SCAN single point, 2 runs (8 atoms): 7 s (32 k-points) and 12 s (147 k-points) on 4 vCPUs (AMD EPYC).", "r²SCAN single point with band energies, 3 runs (8 atoms, 75 k-points): from 9 s (bands at 3 k-points) to 23 s (bands at 61 k-points) on 4 vCPUs (AMD EPYC), summing to 42 s.", "r²SCAN+SOC single point with band energies, 6 runs (8 atoms, 75 k-points): from 16 s (bands at 5 k-points) to 51 s (bands at 70 k-points) on 16 vCPUs (AMD EPYC), summing to 2.8 min.", "Gaussian-process model of a hybrid's correction to the bands, 4 runs: 1 to 2 s each on 4 vCPUs, summing to 6 s.", "HSE06+SOC single point with band energies, 3 runs (8 atoms, 16 k-points, light settings): from 5.2 min (bands at 12 k-points) to 7.7 min (bands at 18 k-points) on 16 vCPUs (AMD EPYC), summing to 18 min.", "BoltzTraP2, band interpolation and Boltzmann transport (8 atoms, 8 bands, 133 irreducible k-points): 5 s on 4 vCPUs (AMD EPYC).", "BoltzTraP2, band interpolation and search for valleys (8 atoms, 8 bands, 133 irreducible k-points): 6 s on 4 vCPUs (AMD EPYC).", "Together these used 5.7 vCPU-hours."]}}